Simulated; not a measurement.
{"formula": "K2Ag2US4", "space_group": "C2/m", "property": "electric field gradients and quadrupole couplings", "method": {"name": "r²SCAN", "program": "dft", "known_error": "In our tests on 74 crystals, none a known magnet or with a U, 83 quadrupole couplings lay typically 10% from the measured ones, but small ones can be far off, and in four salts with nearly degenerate d orbitals Fe's Mössbauer splittings were mostly 1.6 to 3 times too large."}, "notes": ["The gradients are for atoms at rest. Vzz is the tensor's principal value of largest size. A coupling is the size of eQVzz/h, for the isotope's tabulated quadrupole moment Q (Stone, IAEA, INDC(NDS)-0833, 2021). A site's number counts its element's sites in the structure's order.", "Spin–orbit coupling is left out, which can move the gradients at and beside U. In our tests it moved some heavy elements' by next to nothing, and Bi's in Bi₂Se₃ by over half.", "The gradients are those of the magnetic state, whose order, uneven filling of the orbitals or slight distortion can give a site a gradient or an asymmetry that the structure's symmetry forbids. Where it makes a site's atoms differ, the largest is given. An NQR line leaves out the hyperfine field of that order, which would split it.", "The remaining notes are on the crystal's structure and ground state.", "A partly filled 5f shell has several states in r²SCAN, and a calculation can end in one that is up to 0.1 eV per atom above the lowest, with another gap and another ranking of the magnetic orders.", "The ground state's moments on uranium are the spins alone, without the orbital moments that spin–orbit coupling brings. The real moments on uranium, and their order, may be quite different, or they may vanish.", "r²SCAN puts the filled 5f levels of uranium too high and the empty ones too low, so the real gap may be much wider than r²SCAN's.", "With spin–orbit coupling a gap in r²SCAN is usually too narrow, so it needn't be nearer the real one than the gap without.", "r²SCAN can choose the wrong magnetic order, or give one to a crystal that really has none."], "caution": "Some of these results are doubtful; see the notes after them.", "structure": {"cell": {"a": 14.337, "b": 4.156, "c": 9.178, "beta": 127.07}, "sites": [["K", "4i", 0.3671, 0, 0.2857], ["Ag", "4i", 0.3131, 0, 0.6283], ["U", "2a", 0, 0, 0], ["S", "4i", 0.0739, 0, 0.3569], ["S", "4i", 0.3526, 0, 0.9349]], "relaxed_in": "r²SCAN", "starting_structure": "a calculated one, made by putting other elements into a structure from the Materials Project or the Crystallography Open Database and relaxing it with the learned potential PET-OMat"}, "values": {"sites": {"K": {"Vzz_1e21_V_per_m2": -0.81, "asymmetry": 0.63, "Vzz_axis": "at 27° to its shortest bond (to S)", "isotope": "39K", "quadrupole_coupling_size_MHz": 1.19, "highest_NQR_line_MHz": 0.631}, "Ag": {"Vzz_1e21_V_per_m2": 2.7, "asymmetry": 0.44}, "U": {"Vzz_1e21_V_per_m2": null}, "S1": {"Vzz_1e21_V_per_m2": -4.78, "asymmetry": 0.92, "isotope": "33S", "quadrupole_coupling_size_MHz": 8.02, "highest_NQR_line_MHz": 4.55}, "S2": {"Vzz_1e21_V_per_m2": 4.03, "asymmetry": 0.11, "isotope": "33S", "quadrupole_coupling_size_MHz": 6.76, "highest_NQR_line_MHz": 3.39}}}, "ground_state": {"method": "r²SCAN", "program": "dft", "energy_above_hull_meV_per_atom": 0, "magnetic_order": "ferromagnetic", "kind_of_order_is_decided_in_this_method": false}, "notes_on_the_results": {"notes": ["In 10²¹ V/m², Vzz comes out as +11.2 (asymmetry 0.97) at U. That isn't given as a value, since the f shell may be partly filled, and this calculation can't be relied on for which of its orbitals are filled.", "Where the asymmetry is near 1, Vzz's sign and axis say little.", "The remaining notes are on the crystal's structure and ground state.", "The magnetic order is undecided, since the states that were compared may fill their orbitals differently."]}, "run_times": {"this_property": ["r²SCAN single point with electric field gradients (9 atoms, 200 k-points, spin-polarised): 34 s on 16 vCPUs (AMD EPYC)."]}}